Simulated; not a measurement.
{"formula": "PdTcI6", "space_group": "C2/m", "property": "magnetic ordering temperature, exchange couplings and magnons", "method": {"name": "r²SCAN+rVV10 fit to collinear orders' energies, with a classical Monte Carlo", "program": "The DFT code and UppASD 6.0.2", "known_error": "On insulators in our tests, it came within a quarter of the measured ordering temperature for 8 of 17, and was mostly too high."}, "notes": ["These values belong to the calculated collinear order, which may well not be the real one, and another order would have others.", "The couplings are from the energies of collinear orders, with the relaxed crystal held. 16 runs were made, in cells of up to 32 atoms. The k-meshes have 18 to 48 points.", "The model leaves out anisotropy, which can hold a collinear order against a small gain.", "The Curie–Weiss temperature is much rougher than an ordering temperature, and can have the wrong sign where couplings compete.", "A coupling's neighbours are the number of such pairs that an atom of its first site has, on average.", "With the same couplings, quantum spins S would have mean-field and Curie–Weiss temperatures (S + 1)/S times as large as these classical ones.", "The values leave out spin–orbit coupling.", "The remaining notes are on the crystal's structure and ground state.", "A non-collinear magnetic order, of which none was calculated, may be lower.", "Without a U, the gap in r²SCAN+rVV10 of a compound with moments on an open d shell can be several times too narrow.", "r²SCAN+rVV10 can choose the wrong magnetic order, or give one to a crystal that really has none."], "caution": "Some of these results are doubtful; see the notes after them.", "structure": {"cell": {"a": 7.191, "b": 11.561, "c": 7.241, "beta": 114.75}, "sites": [["Pd", "2a", 0, 0, 0], ["Tc", "2d", 0, 0.5, 0.5], ["I", "4i", 0.2791, 0, 0.7229], ["I", "8j", 0.2371, 0.1615, 0.2423]], "relaxed_in": "r²SCAN+rVV10", "starting_structure": "a calculated one from the Alexandria database"}, "values": {"neel_temperature_K": null, "mean_field_temperature_K": null, "curie_weiss_temperature_K": -117, "model_keeps_the_order": false, "magnon_bandwidth_meV": null, "mean_spins_with_what_they_induce_μB": {"Tc": 3.0}, "chief_couplings": [{"pair": "Tc–Tc", "distance_Å": 7.19, "neighbours": 2, "spins": "opposed", "J_meV": -5.73}, {"pair": "Tc–Tc", "distance_Å": 7.24, "neighbours": 2, "spins": "parallel", "J_meV": -4.3}, {"pair": "Tc–Tc", "distance_Å": 7.78, "neighbours": 2, "spins": "opposed", "J_meV": -5.1}]}, "ground_state": {"method": "r²SCAN+rVV10", "program": "dft", "energy_above_hull_meV_per_atom": 37, "magnetic_order": "antiferromagnetic"}, "notes_on_the_results": {"notes": ["They are fitted to E = −Σ J e·e over pairs of unit vectors, so a positive J favours parallel spins. There are 5 couplings, out to 8.8 Å, which take in those of longer bonds. Of the couplings, 2 are too small to tell from none, and taken as none. The fit misses the energies by 0.19 meV per spin, where those energies span 22 meV per spin.", "All of one atom's couplings add up to: Tc +13.0 meV. In such a sum each counts as positive where it favours this order. In the model, parallel spins lie 22 meV per spin above this order, with the structure held.", "Cooled in UppASD, the model ends in a spiral or canted state, 1.2 meV per spin below this order. That gain is 15.6% of the cooled state's energy. In that state the Tc–Tc pairs at 7.24 Å that are parallel in this order have a mean cosine of −0.22, and the Tc–Tc pairs at 7.78 Å that are opposed in this order have a mean cosine of −0.56.", "In a classical Monte Carlo (UppASD) the cooled state orders at 17 K, against 59 K in mean field. Since that state isn't the collinear order that was calculated, neither of its temperatures is given as a value. In one direction its order has next to no stiffness, since its layers or chains are hardly coupled or since couplings cancel, and a lone layer or chain of such spins never quite orders. So the Monte Carlo's figure is only an estimate: the temperature at which the order spreads across the finite sample that was simulated, or across one of its layers. Whether and where the real crystal orders would depend on its anisotropy and on quantum fluctuations, which are left out."]}, "run_times": {"this_property": ["r²SCAN+rVV10 single point, 16 runs (spin-polarised): from 14 s (16 atoms, 36 k-points) to 92 s (32 atoms, 18 k-points) on 16 vCPUs (Intel Xeon), summing to 11 min.", "UppASD, classical Heisenberg Monte Carlo temperature scan with the model's ground state (2 spins and 6 couplings per cell, supercells of some thousands of spins): 2.9 min on 16 vCPUs (AMD EPYC).", "Together these used 3.7 vCPU-hours."]}}